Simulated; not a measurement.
{"formula": "CaY4S7", "space_group": "Cm", "property": "piezoelectric response", "method": {"name": "r²SCAN, from the Berry phases and stresses of strained cells, the Born charges and the vibrations at Γ, at 0 K", "program": "dft", "known_error": "In our tests of r²SCAN on three crystals like wurtzite, d₃₃ was 2 to 20% from the measured one, and a soft crystal's coefficients, or those whose electrons' and atoms' parts largely cancel, can be much further off."}, "notes": ["The coefficients are the independent ones of one domain, in Voigt's notation, with x along a and y in the plane of a and b. e is for a held strain, and d for a free crystal. Both change sign in the inverted crystal.", "The remaining notes are on the crystal's structure and ground state.", "The gap in r²SCAN is typically 20 to 30% too narrow, by our tests."], "caution": "Some of these results are doubtful; see the notes after them.", "values": {"largest_longitudinal_e_C_per_m2": 1.62, "largest_longitudinal_d_pC_per_N": null, "largest_shear_d_pC_per_N": null, "size_of_hydrostatic_d_pC_per_N": null, "largest_longitudinal_g_mV_m_per_N": 84.7, "largest_thickness_coupling_k2_percent": null, "largest_shear_thickness_coupling_k2_percent": null, "largest_clamped_film_e31f_C_per_m2": 1.89, "largest_harvesting_figure_GPa": null, "e_C_per_m2": {"e11": -0.28, "e12": 0.04, "e13": -0.13, "e15": -0.65, "e24": -0.02, "e26": 0.01, "e31": -0.42, "e32": 0.02, "e33": -0.19, "e35": -1.14}, "d_pC_per_N": null, "elastic_constants_GPa": {"C11": 121, "C12": 43.1, "C13": 54.1, "C22": 158, "C23": 41.2, "C33": 119, "C44": 23.0, "C55": 28.9, "C66": 50.0, "C15": -12.2, "C25": -3.8, "C35": -2.8, "C46": -3.4}}, "structure": {"cell": {"a": 12.869, "b": 3.837, "c": 11.657, "beta": 104.87}, "sites": [["Ca", "2a", 0, 0, 0], ["Y", "2a", 0.1199, 0, 0.4189], ["Y", "2a", 0.2278, 0, 0.8439], ["Y", "2a", 0.4252, 0, 0.6193], ["Y", "2a", 0.8138, 0, 0.2283], ["S", "2a", 0.0755, 0, 0.632], ["S", "2a", 0.1613, 0, 0.2073], ["S", "2a", 0.3682, 0, 0.0683], ["S", "2a", 0.4616, 0, 0.3711], ["S", "2a", 0.6067, 0, 0.9023], ["S", "2a", 0.7786, 0, 0.4724], ["S", "2a", 0.8505, 0, 0.7697]], "relaxed_in": "r²SCAN", "starting_structure": "a calculated one from the Alexandria database"}, "ground_state": {"method": "r²SCAN", "program": "dft", "energy_above_hull_meV_per_atom": 27, "magnetic_order": "none"}, "notes_on_the_results": {"notes": ["The longitudinal e is largest in size along (x, y, z) = (0.69, 0.00, 0.72), at −1.62 C/m². Of that, −0.08 comes from the electrons with the atoms held, and −1.54 from the atoms' shifts, which follow the vibration at 39 cm⁻¹ (55% S and 43% Y, by kinetic energy).", "The coupling k² of a plate's longitudinal thickness vibration is too unsure to count as a result, since a strain or a vibration is so soft that a small error in its stiffness would change it by more than a quarter. A shear thickness vibration's k² is too unsure to count as a result, since a small error in the forces would change it by more than a quarter.", "In a film that its substrate holds in the plane, the transverse coefficient e₃₁,f, which is the charge on its faces for a stretch in the plane, is up to 1.89 C/m² in size, with the film's normal along (x, y, z) = (0.68, 0.00, 0.73). With that normal, e₃₁,f is +1.89 C/m² for a stretch along (x, y, z) = (0.73, 0.00, −0.68), against +0.68 for one across that. Of the +1.89, +0.07 comes from the electrons with the atoms held, and +1.82 from the atoms' shifts, to which the vibration at 39 cm⁻¹ (55% S and 43% Y, by kinetic energy) gives +1.87. Its square over the permittivity is too unsure to count as a result, since a small error in the forces would change that by more than a quarter.", "The strain coefficients d are too unsure to count one by one, since together they would change by more than a quarter with C₁₁, C₂₂, … C₆₆ each 1 GPa stiffer and the vibrations stiffer by their likely error. Most of that change comes from the vibrations, the lowest of which is at 39 cm⁻¹. So stiffened, the largest longitudinal d would be 20.6 pC/N and the largest shear coefficient would be 33.7 pC/N. A plate's largest voltage coefficient g is less sensitive, and is 84.7 mV m/N in size, with the field along (x, y, z) = (0.80, 0.00, 0.60). The hydrostatic coefficient is too unsure to count as a result, since a small error in the forces would change it by more than a quarter.", "Those oversensitive figures came out as follows: the longitudinal k² 8.5%, the shear k² 16.8%, e₃₁,f²/ε 11.6 GPa, the largest longitudinal d 28.3 pC/N, the largest shear coefficient 47.0 pC/N and the hydrostatic coefficient 7.6 pC/N."]}, "run_times": {"this_property": ["r²SCAN DFPT Γ-point phonons, permittivity and Born charges with their ground state (12 atoms, 80 k-points, further k-points of its own for the field's response): 48 s on 16 vCPUs (AMD EPYC).", "r²SCAN DFPT Γ-point phonons with their ground state (12 atoms, 225 k-points): 72 s on 16 vCPUs (AMD EPYC).", "r²SCAN single point with Berry-phase polarisation, 9 runs (12 atoms, 243 k-points): 11 to 37 s each on 16 vCPUs, summing to 2.6 min.", "Together these used 73 vCPU-minutes."]}}